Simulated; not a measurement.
{"material": "SrTiO₃/La₀.₅Y₀.₅Al₀.₂₅Sc₀.₇₅O₃ on La₀.₅Y₀.₅Al₀.₂₅Sc₀.₇₅O₃(001)", "family": "junctions of perovskite oxides", "design": {"substrate": "La0.5Y0.5Al0.25Sc0.75O3", "face": "001", "first": "SrTiO3", "second": "La0.5Y0.5Al0.25Sc0.75O3"}, "junction": "SrTiO₃/La₀.₅Y₀.₅Al₀.₂₅Sc₀.₇₅O₃ on La₀.₅Y₀.₅Al₀.₂₅Sc₀.₇₅O₃(001)", "structure": "perovskite", "substrate": "La₀.₅Y₀.₅Al₀.₂₅Sc₀.₇₅O₃", "face": "(001)", "method": {"program": "dft", "version": "0.2.0 for most permittivities and relaxations of superlattices", "settings": "PAW at 520 eV. Each layer is relaxed in r²SCAN as a strained bulk crystal. Its band edges are those of a dielectric-dependent hybrid, which is PBE0 with its share of exact exchange set once to the inverse of the layer's electronic permittivity in r²SCAN. r²SCAN adds the shifts from a finer k-mesh and from spin–orbit coupling. The potentials at the atoms of an r²SCAN superlattice line up the two layers, whose middles are held while the interfaces relax, and the barriers are the mean of its two interfaces'."}, "check_against_measurements": {"summary": "The barrier for holes was compared with five measured junctions (Schafranek et al., 2011; Treske et al., 2015; Baniecki et al., 2017; Kim et al., 2019; Hoffmann et al., 2026), which are too few for a verdict. Two of the five are photoemission values that their authors think 0.3 and 0.4 eV too small, and two more junctions were left out since laboratories disagree. Its mean error was 0.58 eV in a value, more than the measured values' mean size of 0.34 eV, and 0.43 eV in a change between two junctions, which beats predicting no change (0.73 eV) only through one of the five. Two barriers calculated as 1.1 eV were measured as 0.16 and 0.30 eV, and one calculated as −0.54 eV as 0.15 eV. HSE06, which hadn't been chosen beforehand, did better on the same five, with 0.37 eV in a value and 0.16 eV in a change. The barrier for electrons did worse than predicting no change, with a mean error of 1.2 eV on six junctions, whose values were derived from valence offsets and gaps, or from tunnelling fits that their authors call underestimates (Kim et al., 2017 and 2019; Cho et al., 2021). Alloys and the gaps are unchecked.", "properties": {"barrier for holes": {"bar": "missed, with too few cases, an error in a change of 0.43 eV, against a bar of 0.35 and 0.73 for predicting no change, and an error in a value of 0.58 eV, against a bar of 0.17", "least_change_taken_as_resolved": "0.75 eV"}}, "failed": {"barrier for electrons": "an error in a change of 0.83 eV, against a bar of 0.13 and 0.27 for predicting no change"}}, "warnings": "An alloy is one small ordered cell, the interfaces are undoped, and the atoms don't vibrate. Whether a layer could be grown, or would relax its strain, separate or take another structure, is untested. Each bulk layer keeps a centre of inversion, so a ferroelectric is calculated unpolarised. The superlattice's free planes can polarise. In five junctions with a titanate, barring their moves in the plane changed the r²SCAN line-up by up to 0.05 eV. Relaxed in the DFT code's r²SCAN, eleven alloys' lattice constants lay from 0.1% below to 0.8% above the interpolated ones, so an alloy's strains can be out by that much. Two B cations in equal amounts are in rock-salt order, whose gap may be far from a random alloy's. The layers share an AO plane at one interface and a BO₂ plane at the other, and the barriers are the mean of the two. Those planes leave no charge even where the cations' valences differ, so any electron gas is left out.", "definitions": "The barrier for electrons is the second layer's conduction edge less the first's, and that for holes is the first's valence edge less the second's. Of the four methods, the last is the result, and the only one that the check against measurements speaks of. The substrate only sets the lattice in the plane. Strain is positive under tension, against a lattice that in an alloy is interpolated linearly between calculated ones.", "barriers_from_the_first_layer_into_the_second_eV": {"r²SCAN": {"electrons": 2.366, "holes": -0.05}, "HSE06": {"electrons": 2.56, "holes": -0.014}, "dielectric-dependent hybrid": {"electrons": 2.725, "holes": 0.265}, "that hybrid with spin–orbit coupling": {"electrons": 2.736, "holes": 0.265}}, "calculated_alignment": "straddling (type I)", "layers": [{"material": "SrTiO₃", "is_an_ordered_model_of_an_alloy": false, "strains_along_the_cell_vectors_in_the_plane_percent": [0.74, 0.74], "principal_strains_in_the_plane_percent": [0.74, 0.74], "strain_along_the_growth_percent": -0.52, "mean_bonds_A": {"Ti–O": 1.962}, "mean_B_O_B_angles_degrees": {"in the plane": 174.6, "across the plane": 172.2}, "electronic_permittivity_r2scan": 5.66, "share_of_exact_exchange": 0.177, "orbitals_of_the_edges_r2scan": {"valence": {"O 2p": 0.995, "Ti 3d": 0.005}, "conduction": {"O 2p": 0.006, "Ti 3d": 0.994}}, "gap_eV": {"r²SCAN": 2.29, "HSE06": 3.366, "dielectric-dependent hybrid": 3.441, "that hybrid with spin–orbit coupling": 3.431}, "structure_before_relaxing_A": {"symbols": ["O", "O", "O", "O", "O", "O", "O", "O", "O", "O", "O", "O", "Ti", "Ti", "Ti", "Ti", "Sr", "Sr", "Sr", "Sr"], "cell": [[5.565, 0.0, 0.0], [0.0, 5.565, 0.0], [0.0, 0.0, 7.777416]], "positions": [[1.252125, 1.530375, -0.194438], [4.034625, 1.252125, 0.194438], [1.530375, 4.312875, -0.194438], [4.312875, 4.034625, 0.194438], [0.278246, 0.0, 1.944354], [2.504254, 2.7825, 1.944354], [1.252125, 1.530375, 4.083146], [4.034625, 1.252125, 3.69427], [1.530375, 4.312875, 4.083146], [4.312875, 4.034625, 3.69427], [-0.278246, 0.0, 5.833062], [3.060746, 2.7825, 5.833062], [0.0, 0.0, 0.0], [2.7825, 2.7825, 0.0], [0.0, 0.0, 3.888708], [2.7825, 2.7825, 3.888708], [2.7825, 0.0, 1.944354], [0.0, 2.7825, 1.944354], [2.7825, 0.0, 5.833062], [0.0, 2.7825, 5.833062]]}, "structure_after_relaxing_A": {"symbols": ["O", "O", "O", "O", "O", "O", "O", "O", "O", "O", "O", "O", "Ti", "Ti", "Ti", "Ti", "Sr", "Sr", "Sr", "Sr"], "cell": [[5.565, 0.0, 0.0], [0.0, 5.565, 0.0], [0.0, 0.0, 7.771029]], "positions": [[1.390641, 1.391867, 7.677751], [4.173141, 1.390633, 0.093279], [1.391859, 4.174367, 7.677751], [4.174359, 4.173133, 0.093279], [0.133235, 7.6e-05, 1.942757], [2.649265, 2.782576, 1.942757], [1.390641, 1.391867, 3.978793], [4.173141, 1.390633, 3.792236], [1.391859, 4.174367, 3.978793], [4.174359, 4.173133, 3.792236], [5.431765, -7.6e-05, 5.828272], [2.915735, 2.782424, 5.828272], [0.0, -0.0, 0.0], [2.7825, 2.7825, 0.0], [0.0, -0.0, 3.885515], [2.7825, 2.7825, 3.885515], [2.782442, -0.000219, 1.942757], [5.8e-05, 2.782281, 1.942757], [2.782558, 0.000219, 5.828272], [-5.8e-05, 2.782719, 5.828272]]}}, {"material": "La₀.₅Y₀.₅Al₀.₂₅Sc₀.₇₅O₃", "is_an_ordered_model_of_an_alloy": true, "strains_along_the_cell_vectors_in_the_plane_percent": [0.0, 0.0], "principal_strains_in_the_plane_percent": [0.0, 0.0], "strain_along_the_growth_percent": 0.51, "mean_bonds_A": {"Al–O": 1.951, "Sc–O": 2.091}, "mean_B_O_B_angles_degrees": {"in the plane": 147.6, "across the plane": 146.4}, "electronic_permittivity_r2scan": 4.41, "share_of_exact_exchange": 0.227, "orbitals_of_the_edges_r2scan": {"valence": {"O 2p": 0.97, "La 5p": 0.006, "La 5d": 0.009, "Y 4d": 0.006}, "conduction": {"O 2p": 0.056, "Sc 3d": 0.604, "La 5d": 0.131, "La 4f": 0.187, "Y 4d": 0.019}}, "gap_eV": {"r²SCAN": 4.606, "HSE06": 5.912, "dielectric-dependent hybrid": 6.432, "that hybrid with spin–orbit coupling": 6.431}, "structure_before_relaxing_A": {"symbols": ["O", "O", "O", "O", "O", "O", "O", "O", "O", "O", "O", "O", "Al", "Sc", "Sc", "Sc", "La", "Y", "La", "Y"], "cell": [[5.565, 0.0, 0.0], [0.0, 5.565, 0.0], [0.0, 0.0, 7.871]], "positions": [[1.252125, 1.530375, -0.196752], [4.034625, 1.252125, 0.196752], [1.530375, 4.312875, -0.196752], [4.312875, 4.034625, 0.196752], [0.278282, 0.0, 1.96775], [2.504218, 2.7825, 1.96775], [1.252125, 1.530375, 4.132252], [4.034625, 1.252125, 3.738748], [1.530375, 4.312875, 4.132252], [4.312875, 4.034625, 3.738748], [-0.278282, 0.0, 5.90325], [3.060782, 2.7825, 5.90325], [0.0, 0.0, 0.0], [2.7825, 2.7825, 0.0], [0.0, 0.0, 3.9355], [2.7825, 2.7825, 3.9355], [2.7825, 0.0, 1.96775], [0.0, 2.7825, 1.96775], [2.7825, 0.0, 5.90325], [0.0, 2.7825, 5.90325]]}, "structure_after_relaxing_A": {"symbols": ["O", "O", "O", "O", "O", "O", "O", "O", "O", "O", "O", "O", "Al", "Sc", "Sc", "Sc", "La", "Y", "La", "Y"], "cell": [[5.565, 0.0, 0.0], [0.0, 5.565, 0.0], [0.066949, -0.067628, 7.911507]], "positions": [[1.13326, 1.538619, 7.499283], [4.040954, 1.127209, 0.362701], [1.590995, 4.370163, 7.548806], [4.49869, 3.958753, 0.412225], [0.493994, 0.234755, 1.874508], [2.154091, 2.864275, 1.967389], [1.109187, 1.675678, 4.483958], [3.907854, 1.057128, 3.565943], [1.724095, 4.440243, 4.345564], [4.522763, 3.821694, 3.427549], [5.137956, -0.302383, 6.037], [3.477858, 2.633097, 5.944118], [0.0, 0.0, -0.0], [2.7825, 2.7825, -0.0], [0.033475, -0.033814, 3.955754], [2.815975, 2.748686, 3.955754], [2.848388, -0.240972, 1.945985], [-0.049188, 2.481899, 1.881511], [2.783561, 0.173343, 5.965522], [0.116137, 3.015473, 6.029996]]}}], "superlattice": {"thicknesses_A": {"La₀.₅Y₀.₅Al₀.₂₅Sc₀.₇₅O₃": 21.8, "SrTiO₃": 25.3}, "atoms_held": [1, 3, 6, 8, 11, 14, 17, 20, 23, 26, 29, 31, 34, 36, 39, 42, 45, 48, 51, 53, 56, 59, 63, 66, 70, 73, 76, 79, 82, 85, 89, 92, 95, 98, 102, 105, 108, 111, 115, 118], "structure_before_relaxing_A": {"symbols": ["O", "O", "O", "O", "O", "O", "O", "O", "O", "O", "O", "O", "O", "O", "O", "O", "O", "O", "O", "O", "O", "O", "O", "O", "O", "O", "O", "O", "O", "O", "O", "O", "O", "Al", "Al", "Al", "Sc", "Sc", "Sc", "Sc", "Sc", "Sc", "Sc", "Sc", "La", "La", "La", "Y", "Y", "Y", "La", "La", "Y", "Y", "Y", "O", "O", "O", "O", "O", "O", "O", "O", "O", "O", "O", "O", "O", "O", "O", "O", "O", "O", "O", "O", "O", "O", "O", "O", "O", "O", "O", "O", "O", "O", "O", "O", "O", "O", "O", "O", "O", "O", "O", "Ti", "Ti", "Ti", "Ti", "Ti", "Ti", "Ti", "Ti", "Ti", "Ti", "Ti", "Ti", "Ti", "Sr", "Sr", "Sr", "Sr", "Sr", "Sr", "Sr", "Sr", "Sr", "Sr", "Sr", "Sr", "Sr"], "cell": [[5.565, 0.0, 0.0], [0.0, 5.565, 0.0], [0.18411, -0.185977, 47.012488]], "positions": [[1.250421, 1.42027, 46.600264], [1.13326, 1.538619, 7.499283], [1.200209, 1.470991, 15.41079], [4.107903, 1.059581, 8.274208], [4.174852, 0.991953, 16.185715], [1.708156, 4.251814, 46.649787], [1.590995, 4.370163, 7.548806], [1.657944, 4.302535, 15.460313], [4.565639, 3.891125, 8.323732], [4.632588, 3.823497, 16.235239], [0.493994, 0.234755, 1.874508], [0.560943, 0.167127, 9.786015], [0.627892, 0.099499, 17.697522], [2.154091, 2.864275, 1.967389], [2.22104, 2.796647, 9.878896], [2.287989, 2.729019, 17.790403], [1.109187, 1.675678, 4.483958], [1.176136, 1.60805, 12.395465], [1.243085, 1.540422, 20.306972], [3.907854, 1.057128, 3.565943], [3.974803, 0.9895, 11.47745], [4.041752, 0.921872, 19.388957], [1.724095, 4.440243, 4.345564], [1.791044, 4.372615, 12.257071], [1.857993, 4.304987, 20.168578], [4.522763, 3.821694, 3.427549], [4.589712, 3.754066, 11.339056], [4.656661, 3.686438, 19.250563], [5.137956, 5.262617, 6.037], [5.204905, 5.194989, 13.948507], [3.477858, 2.633097, 5.944118], [3.544807, 2.565469, 13.855625], [3.611756, 2.497841, 21.767132], [-0.0, 0.0, -0.0], [0.066949, 5.497372, 7.911507], [0.133898, 5.429744, 15.823014], [2.849449, 2.714872, 7.911507], [2.916398, 2.647244, 15.823014], [0.033475, 5.531186, 3.955754], [0.100424, 5.463558, 11.867261], [0.167373, 5.39593, 19.778768], [2.815975, 2.748686, 3.955754], [2.882924, 2.681058, 11.867261], [2.949873, 2.61343, 19.778768], [2.848388, 5.324028, 1.945985], [2.915337, 5.2564, 9.857492], [2.982286, 5.188772, 17.768999], [5.515812, 2.481899, 1.881511], [5.582761, 2.414271, 9.793018], [0.08471, 2.346643, 17.704525], [2.783561, 0.173343, 5.965522], [2.85051, 0.105715, 13.877029], [0.116137, 3.015473, 6.029996], [0.183086, 2.947845, 13.941503], [0.250035, 2.880217, 21.85301], [1.574751, 1.20589, 23.606123], [1.574751, 1.20589, 31.377152], [1.574751, 1.20589, 39.148181], [4.357251, 1.204656, 23.79268], [4.357251, 1.204656, 31.563709], [4.357251, 1.204656, 39.334738], [4.173141, 1.390633, 0.093279], [1.575969, 3.98839, 23.606123], [1.575969, 3.98839, 31.377152], [1.575969, 3.98839, 39.148181], [4.358469, 3.987156, 23.79268], [4.358469, 3.987156, 31.563709], [4.358469, 3.987156, 39.334738], [4.174359, 4.173133, 0.093279], [0.317345, 5.379099, 25.642158], [0.317345, 5.379099, 33.413187], [0.317345, 5.379099, 41.184216], [2.833375, 2.596599, 25.642158], [2.833375, 2.596599, 33.413187], [2.833375, 2.596599, 41.184216], [1.574751, 1.20589, 27.678194], [1.574751, 1.20589, 35.449223], [1.574751, 1.20589, 43.220252], [4.357251, 1.204656, 27.491637], [4.357251, 1.204656, 35.262666], [4.357251, 1.204656, 43.033695], [1.575969, 3.98839, 27.678194], [1.575969, 3.98839, 35.449223], [1.575969, 3.98839, 43.220252], [4.358469, 3.987156, 27.491637], [4.358469, 3.987156, 35.262666], [4.358469, 3.987156, 43.033695], [5.615875, 5.378947, 21.756644], [5.615875, 5.378947, 29.527673], [5.615875, 5.378947, 37.298702], [5.615875, 5.378947, 45.069731], [3.099845, 2.596447, 29.527673], [3.099845, 2.596447, 37.298702], [3.099845, 2.596447, 45.069731], [0.18411, 5.379023, 23.699401], [0.18411, 5.379023, 31.47043], [0.18411, 5.379023, 39.241459], [2.96661, 2.596523, 23.699401], [2.96661, 2.596523, 31.47043], [2.96661, 2.596523, 39.241459], [2.7825, 2.7825, -0.0], [0.18411, 5.379023, 27.584916], [0.18411, 5.379023, 35.355945], [0.18411, 5.379023, 43.126974], [2.96661, 2.596523, 27.584916], [2.96661, 2.596523, 35.355945], [2.96661, 2.596523, 43.126974], [2.966552, 5.378804, 25.642158], [2.966552, 5.378804, 33.413187], [2.966552, 5.378804, 41.184216], [0.184168, 2.596304, 25.642158], [0.184168, 2.596304, 33.413187], [0.184168, 2.596304, 41.184216], [2.966668, 5.379242, 21.756644], [2.966668, 5.379242, 29.527673], [2.966668, 5.379242, 37.298702], [2.966668, 5.379242, 45.069731], [0.184052, 2.596742, 29.527673], [0.184052, 2.596742, 37.298702], [0.184052, 2.596742, 45.069731]]}, "structure_after_relaxing_A": {"symbols": ["O", "O", "O", "O", "O", "O", "O", "O", "O", "O", "O", "O", "O", "O", "O", "O", "O", "O", "O", "O", "O", "O", "O", "O", "O", "O", "O", "O", "O", "O", "O", "O", "O", "Al", "Al", "Al", "Sc", "Sc", "Sc", "Sc", "Sc", "Sc", "Sc", "Sc", "La", "La", "La", "Y", "Y", "Y", "La", "La", "Y", "Y", "Y", "O", "O", "O", "O", "O", "O", "O", "O", "O", "O", "O", "O", "O", "O", "O", "O", "O", "O", "O", "O", "O", "O", "O", "O", "O", "O", "O", "O", "O", "O", "O", "O", "O", "O", "O", "O", "O", "O", "O", "Ti", "Ti", "Ti", "Ti", "Ti", "Ti", "Ti", "Ti", "Ti", "Ti", "Ti", "Ti", "Ti", "Sr", "Sr", "Sr", "Sr", "Sr", "Sr", "Sr", "Sr", "Sr", "Sr", "Sr", "Sr", "Sr"], "cell": [[5.565, 0.0, 0.0], [0.0, 5.565, 0.0], [0.18411, -0.185977, 47.012488]], "positions": [[1.495913, 1.292531, 46.784938], [1.13326, 1.538619, 7.499283], [1.199452, 1.469836, 15.404403], [4.107903, 1.059581, 8.274208], [4.170125, 0.991952, 16.186386], [1.698709, 4.102396, 46.856625], [1.590995, 4.370163, 7.548806], [1.655094, 4.303516, 15.45507], [4.565639, 3.891125, 8.323732], [4.627338, 3.826267, 16.250785], [0.414925, 0.243131, 1.872622], [0.560943, 0.167127, 9.786015], [0.627549, 0.099015, 17.688396], [2.251954, 2.798755, 1.904652], [2.22104, 2.796647, 9.878896], [2.278064, 2.735037, 17.790097], [1.098512, 1.697943, 4.467781], [1.176136, 1.60805, 12.395465], [1.198078, 1.559876, 20.262876], [3.856346, 1.018768, 3.600151], [3.974803, 0.9895, 11.47745], [4.05289, 0.967286, 19.350384], [1.743457, 4.465163, 4.259795], [1.791044, 4.372615, 12.257071], [1.763164, 4.242913, 20.181943], [4.542167, 3.806121, 3.376268], [4.589712, 3.754066, 11.339056], [4.624559, 3.701663, 19.296596], [5.144858, 5.257841, 6.023596], [5.204905, 5.194989, 13.948507], [3.469642, 2.649953, 5.930189], [3.544807, 2.565469, 13.855625], [3.545816, 2.570377, 21.830092], [0.047066, -0.035137, 0.013623], [0.066949, 5.497372, 7.911507], [0.13238, 5.434151, 15.820844], [2.849449, 2.714872, 7.911507], [2.908411, 2.648648, 15.826873], [0.021551, 5.54787, 3.939334], [0.100424, 5.463558, 11.867261], [0.169281, 5.413437, 19.740184], [2.832071, 2.758086, 3.93441], [2.882924, 2.681058, 11.867261], [2.913709, 2.618181, 19.782935], [2.841118, 5.373968, 1.881162], [2.915337, 5.2564, 9.857492], [2.981374, 5.195744, 17.773407], [5.530358, 2.554104, 1.800997], [5.582761, 2.414271, 9.793018], [0.06301, 2.351795, 17.736722], [2.773776, 0.175261, 5.936675], [2.85051, 0.105715, 13.877029], [0.111232, 3.009872, 6.035467], [0.183086, 2.947845, 13.941503], [0.269319, 2.929828, 21.739686], [1.313362, 1.408227, 23.36037], [1.574751, 1.20589, 31.377152], [1.58091, 1.210186, 39.147728], [4.180356, 1.049136, 23.92803], [4.357251, 1.204656, 31.563709], [4.358752, 1.228796, 39.348659], [4.125534, 1.31099, 0.278173], [1.680145, 4.06645, 23.438553], [1.575969, 3.98839, 31.377152], [1.564521, 3.988378, 39.156498], [4.463731, 3.858922, 23.975878], [4.358469, 3.987156, 31.563709], [4.340383, 4.005185, 39.355468], [4.367622, 4.046171, 0.339657], [0.428961, 5.431398, 25.62701], [0.317345, 5.379099, 33.413187], [0.334753, 5.385231, 41.200959], [2.73634, 2.590275, 25.6384], [2.833375, 2.596599, 33.413187], [2.809217, 2.580047, 41.206799], [1.59781, 1.21504, 27.728273], [1.574751, 1.20589, 35.449223], [1.567561, 1.19462, 43.290869], [4.36951, 1.238222, 27.465649], [4.357251, 1.204656, 35.262666], [4.358612, 1.187644, 43.041769], [1.568264, 4.001428, 27.70203], [1.575969, 3.98839, 35.449223], [1.584556, 3.972357, 43.269246], [4.364238, 4.020937, 27.447785], [4.358469, 3.987156, 35.262666], [4.353467, 3.973096, 43.016598], [5.33484, 5.167567, 21.837714], [5.599857, 5.387882, 29.523225], [5.615875, 5.378947, 37.298702], [5.534508, 5.338724, 45.132388], [3.123054, 2.619538, 29.525591], [3.099845, 2.596447, 37.298702], [3.195537, 2.605681, 45.098213], [0.109053, 5.533626, 23.669956], [0.18411, 5.379023, 31.47043], [0.193322, 5.367775, 39.276906], [3.040806, 2.7352, 23.678911], [2.96661, 2.596523, 31.47043], [2.970367, 2.583587, 39.237467], [2.693572, 2.733311, -0.033937], [0.197692, 5.319579, 27.575478], [0.18411, 5.379023, 35.355945], [0.153478, 5.449007, 43.217473], [2.963884, 2.528713, 27.576031], [2.96661, 2.596523, 35.355945], [2.951114, 2.666541, 43.122712], [2.963967, 5.34677, 25.710998], [2.966552, 5.378804, 33.413187], [2.959108, 5.400656, 41.190623], [0.20564, 2.578501, 25.682401], [0.184168, 2.596304, 33.413187], [0.175269, 2.614859, 41.192668], [2.897091, 5.617025, 21.78129], [2.972369, 5.35181, 29.544632], [2.966668, 5.379242, 37.298702], [2.955481, 5.413829, 45.049113], [0.184118, 2.57345, 29.539814], [0.184052, 2.596742, 37.298702], [0.160019, 2.657932, 45.074158]]}}, "run_times": ["r²SCAN relaxation of a strained layer in the DFT code, 4 runs (20 atoms): 39 to 63 s each on 16 vCPUs (AMD EPYC, Intel Xeon).", "r²SCAN bands and permittivity of a strained layer in the DFT code, 2 runs (20 atoms): 65 to 147 s each on 16 vCPUs (AMD EPYC, Intel Xeon).", "r²SCAN, HSE06, dielectric-dependent hybrid and spin–orbit levels of a strained layer in the DFT code, 2 runs (20 atoms): 123 to 137 s each on 16 vCPUs (AMD EPYC, Intel Xeon).", "r²SCAN relaxation of the superlattice (120 atoms): 529 s on 16 vCPUs (Intel Xeon)."]}